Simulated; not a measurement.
{"formula": "Nd3BeCrS7", "space_group": "P6_3", "property": "lattice thermal conductivity", "of": {"temperature_K": 300}, "method": {"name": "the phonons' Boltzmann equation with three-phonon, four-phonon and isotope scattering but none by spins, and wave-like tunnelling between branches, on forces from r²SCAN", "program": "Our DFT code, phono3py 4.13 and FourPhonon 1.3, with our own scripts for the force constants", "known_error": "In our test of r²SCAN near 300 K on 44 crystals that are bonded in three dimensions, it lay typically 13% above single crystals' measured values and 50% above polycrystals', and one in ten was off by a factor of 2. None of those was a metal or a magnet, or held hydrogen."}, "notes": ["The crystal is taken as perfectly ordered, and any mixing of its elements on one kind of site, as in a solid solution, would usually lower the conductivity, and greatly if their masses differ widely.", "The conductivity is a mean over directions, for the perfect lattice as it is at 0 K, whether or not that survives to this temperature.", "The force constants were fitted to the forces in 58 randomly displaced supercells, with Born charges found by perturbation theory in our DFT code with PBEsol+U, on the crystal as relaxed in that, with a U of 2.8 eV on Cr.", "The forces are those of the antiferromagnetic state that was calculated, at 0 K. Heat that the spins carry is left out, and so is their scattering of phonons. That scattering would lower the lattice's part, above all where the spins are disordered. In our test at 300 K, MnF₂, MnO and MnTe, and NiO and Fe₂O₃ with a U, came out at 0.7 to 1.4 times their measured conductivities, but Cr₂O₃ at 3.4 times.", "The strongest bonds set the cubic forces' share, which says little of a loosely held atom.", "The carriers' medians are weighted by the heat that each mode carries, and that of the free path needn't be the product of the other two. These medians follow whichever modes still carry the heat, so more scattering can raise them.", "The carriers' speed along a direction is only its part that way, and the figures that name no direction are of the mean.", "Branches are counted from the lowest at each wavevector.", "The phonons' mesh has 225 wavevectors, and a listed mode's share of the heat is that of all its equivalent wavevectors together. The modes nearest Γ also stand for the longer waves that the mesh misses, so their shares, and those of the lowest frequencies, depend on the mesh.", "Tunnelling between branches is in the conductivity, and is left out of the shares of the heat and of the medians.", "The 4f levels of Nd, which scatter phonons and hold heat in a real crystal, are left out.", "An element's sites are numbered in the order in which the structure lists them.", "The heat capacity and the diffusivity too are the vibrations' alone.", "Wavevectors q are in the reciprocal axes of the conventional cell.", "Our tests of these vibrations against measurement had no crystal with a partly filled 4f shell in the core.", "The remaining notes are on the crystal's structure and ground state.", "Nd is calculated as trivalent, with its 4f electrons held in the core, so their moment and levels are left out. Its PAW file is pslibrary's, regenerated with an added f projector that was set by agreement with VASP.", "r²SCAN can choose the wrong magnetic order, or give one to a crystal that really has none."], "caution": "The crystal's structure or ground state is in some doubt; see the notes after the results.", "structure": {"cell": {"a": 9.897, "c": 6.065}, "sites": [["Nd", "6c", 0.1518, 0.3926, 0], ["Be", "2b", "1/3", "2/3", 0.4134], ["Cr", "2a", 0, 0, 0.3169], ["S", "2b", "1/3", "2/3", 0.76], ["S", "6c", 0.0873, 0.22, 0.5725], ["S", "6c", 0.1056, 0.5823, 0.2858]], "relaxed_in": "r²SCAN", "starting_structure": "a calculated one from the Materials Project"}, "values": {"conductivity_W_per_m_K": 2.6, "conductivity_by_axis_W_per_m_K": {"a": 1.9, "b": 1.9, "c": 3.9}, "isotopically_pure_conductivity_W_per_m_K": 2.6, "conductivity_in_100_nm_grains_W_per_m_K": 1.7, "conductivity_by_axis_within_one_100_nm_grain_W_per_m_K": {"a": 1.2, "b": 1.2, "c": 2.6}, "frequency_below_which_heat_is_carried_in_100_nm_grains_cm-1": {"50%": 48, "90%": 175}, "percent_of_heat_by_the_lowest_three_branches_in_100_nm_grains": 60, "lattice_thermal_diffusivity_mm2_per_s": 1.5, "isochoric_heat_capacity_MJ_per_m3_K": 1.72, "heat_carriers": {"median_free_path_nm": 54, "median_speed_km_per_s": 2.4, "median_lifetime_ps": 17, "percent_of_heat_capacity_that_carries_half_the_heat": 0.43}, "heat_carriers_along_the_best_direction": {"median_speed_km_per_s": 2.1, "median_lifetime_ps": 16, "percent_of_heat_capacity_that_carries_half_the_heat": 0.51}, "heat_carriers_along_the_worst_direction": {"median_speed_km_per_s": 1.8, "median_lifetime_ps": 21, "percent_of_heat_capacity_that_carries_half_the_heat": 0.22}, "frequency_below_which_heat_is_carried_cm-1": {"50%": 39, "90%": 153}, "percent_of_heat_by_frequency_cm-1": {"0 to 40": 52, "40 to 60": 23, "60 to 80": 5, "80 to 100": 3, "100 to 120": 3, "120 to 140": 3, "140 to 160": 2, "160 to 180": 2, "180 to 200": 2, "over 200": 4}, "percent_of_heat_by_branch": {"1": 25, "2": 24, "3": 25, "4": 1, "5": 1, "6": 1, "7 to 72": 22}, "modes_that_carry_the_most_heat": [{"branch": 3, "at": "q = (0, 0, 1/9)", "equivalent_wavevectors": 2, "frequency_cm-1": 29, "speed_km_per_s": 4.6, "lifetime_ps": 89, "percent_of_heat": 9.1}, {"branch": 3, "at": "q = (1/5, 0, 1/9)", "equivalent_wavevectors": 12, "frequency_cm-1": 46, "speed_km_per_s": 3.8, "lifetime_ps": 17, "percent_of_heat": 7.0}, {"branch": 1, "at": "q = (1/5, 0, 1/9)", "equivalent_wavevectors": 12, "frequency_cm-1": 25, "speed_km_per_s": 2.4, "lifetime_ps": 38, "percent_of_heat": 6.1}, {"branch": 2, "at": "q = (1/5, 0, 1/9)", "equivalent_wavevectors": 12, "frequency_cm-1": 28, "speed_km_per_s": 2.6, "lifetime_ps": 30, "percent_of_heat": 5.8}, {"branch": 1, "at": "q = (1/5, 0, 0)", "equivalent_wavevectors": 6, "frequency_cm-1": 22, "speed_km_per_s": 2.6, "lifetime_ps": 48, "percent_of_heat": 5.8}, {"branch": 3, "at": "q = (1/5, 0, 0)", "equivalent_wavevectors": 6, "frequency_cm-1": 36, "speed_km_per_s": 3.9, "lifetime_ps": 22, "percent_of_heat": 5.8}, {"branch": 2, "at": "q = (1/5, 0, 0)", "equivalent_wavevectors": 6, "frequency_cm-1": 23, "speed_km_per_s": 2.8, "lifetime_ps": 36, "percent_of_heat": 5.1}, {"branch": 1, "at": "q = (1/5, 0, 2/9)", "equivalent_wavevectors": 12, "frequency_cm-1": 37, "speed_km_per_s": 2.4, "lifetime_ps": 18, "percent_of_heat": 2.4}], "heat_capacity_weighted_anharmonic_linewidth_percent_of_frequency": 1.5, "cubic_forces_at_classical_thermal_displacements_percent_of_harmonic": 18, "four_phonon_percent_of_heat_carrying_phonons_scattering": 4, "tunnelling_percent_of_conductivity": 8}, "ground_state": {"method": "r²SCAN", "program": "our DFT code", "energy_above_hull_meV_per_atom": 32, "magnetic_order_without_4f_moments": "antiferromagnetic"}, "notes_on_the_results": {"notes": ["The conductivity would be 4% higher without four-phonon scattering, and unchanged in the relaxation-time approximation.", "Our own correction for the longest sound waves, which phono3py's mesh samples poorly, gives 17% of the conductivity.", "The grains' walls are taken to scatter every phonon. The conductivity in grains includes 0.22 W/(m K) of tunnelling, which was calculated again with the walls' scattering added to the modes' widths. The values by axis within one grain include tunnelling.", "Tunnelling isn't calculated again for the mean values without four-phonon scattering and with one isotope of each element, but is held at 0.22 W/(m K).", "By the fitted force constants, the lowest optical mode at Γ is 55 cm⁻¹, moving the atoms mostly perpendicular to c, with 84% of its kinetic energy on Nd and 14% on S; and the lowest mode of the waves that double the cell, at M, is 43 cm⁻¹, moving the atoms mostly perpendicular to c, with 78% of its kinetic energy on Nd and 20% on S (12% on S3). A mode can be low because its atoms are heavy, so these shares needn't show which atom is held most loosely.", "A separate calculation of its harmonic spectrum, by frozen waves, found no imaginary mode at its own wavevectors.", "The remaining notes are on the crystal's structure and ground state.", "Without a U, the gap in r²SCAN of a compound with moments on an open d shell can be several times too narrow."]}, "run_times": {"this_property": ["Drawing of randomly displaced supercells: 2 s on 4 vCPUs (AMD EPYC).", "Our DFT code, r²SCAN single point, 62 runs (spin-polarised): from 19 s (72 atoms, 3 k-points) to 2.7 min (120 atoms, 12 k-points) on 16 vCPUs, summing to 46 min.", "Our DFT code, PBEsol+U single point (24 atoms, 36 k-points, spin-polarised): 63 s on 4 vCPUs (AMD EPYC).", "Our DFT code, PBEsol+U single point (24 atoms, 96 k-points, spin-polarised): 37 s on 16 vCPUs (AMD EPYC).", "Our DFT code, PBEsol+U relaxation (24 atoms, 36 k-points, spin-polarised, 8 steps): 2.1 min on 16 vCPUs (AMD EPYC).", "Our DFT code, PBEsol+U single point with band energies, 3 runs (24 atoms, 96 k-points, spin-polarised): from 36 s (bands at 4 k-points) to 60 s (bands at 59 k-points) on 16 vCPUs (AMD EPYC), summing to 2.3 min.", "Our DFT code, PBEsol+U DFPT permittivity and Born charges with their ground state (24 atoms, 80 k-points, 288-point k-mesh for the field's response in a reduced basis, spin-polarised): 7.6 min on 32 vCPUs (Intel Xeon).", "phono3py and FourPhonon, phonon Boltzmann transport with three-phonon scattering and randomly sampled four-phonon processes, after a fit of force constants to given forces (24 atoms, 225 three-phonon q-points): 3.7 min on 16 vCPUs (AMD EPYC).", "Together these used 19 vCPU-hours."]}}